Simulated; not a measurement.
{"formula": "Cs3Mn3V4O16", "space_group": "P-1", "property": "magnetic ordering temperature, exchange couplings and magnons", "method": {"name": "r²SCAN+U (U = 1.7 eV on Mn and 1 eV on V) fit to collinear orders' energies, with a classical Monte Carlo", "program": "The DFT code and UppASD 6.0.2", "known_error": "On oxides and fluorides with a U it was mostly too low, and came within a quarter of the measured ordering temperature for 7 of 9 in our first test but only 1 of 11 in a second, where it gave 0.1 to 2 times the measured one, and it was far too high for a ferromagnetic iodide."}, "notes": ["These values belong to the calculated collinear order, which may well not be the real one, and another order would have others.", "The couplings are from the energies of collinear orders, with the relaxed crystal held. 16 runs were made, in cells of up to 52 atoms. The k-meshes have 12 to 24 points.", "The Curie–Weiss temperature is much rougher than an ordering temperature, and can have the wrong sign where couplings compete.", "A coupling's neighbours are the number of such pairs that an atom of its first site has, on average.", "With the same couplings, quantum spins S would have mean-field and Curie–Weiss temperatures (S + 1)/S times as large as these classical ones.", "With a U the couplings and magnons may still be too strong. Classical spins order too low, which can hide that in the temperature.", "An element's sites are numbered as they come in the structure.", "The remaining notes are on the crystal's structure and ground state.", "In our tests on oxides, the gap in r²SCAN with a U missed measured ones by 0.5 eV on average, and was about as often too wide as too narrow.", "r²SCAN+U can choose the wrong magnetic order, or give one to a crystal that really has none."], "caution": "Some of these results are doubtful; see the notes after them.", "values": {"curie_temperature_K": null, "mean_field_temperature_K": 145, "curie_weiss_temperature_K": 128, "model_keeps_the_order": true, "magnon_bandwidth_meV": 45, "mean_spins_with_what_they_induce_μB": {"Mn1": 4.0, "Mn2": 4.0}, "chief_couplings": [{"pair": "Mn2–Mn2", "distance_Å": 2.98, "neighbours": 1, "J_meV": -13.4}, {"pair": "Mn2–Mn2", "distance_Å": 5.21, "neighbours": 2, "J_meV": 0.9}, {"pair": "Mn2–Mn2", "distance_Å": 5.99, "neighbours": 1, "J_meV": 1.1}, {"pair": "Mn1–Mn2", "distance_Å": 3.0, "neighbours": 4, "J_meV": 15.0}]}, "structure": {"cell": {"a": 5.208, "b": 7.494, "c": 11.545, "alpha": 77.85, "beta": 89.85, "gamma": 82.47}, "sites": [["Cs", "1a", 0, 0, 0], ["Cs", "2i", 0.1223, 0.261, 0.4829], ["Mn", "1e", 0.5, 0.5, 0], ["Mn", "2i", 0.0095, 0.4399, 0.1314], ["V", "2i", 0.4708, 0.8669, 0.7676], ["V", "2i", 0.4747, 0.328, 0.7631], ["O", "2i", 0.1714, 0.4536, 0.746], ["O", "2i", 0.1958, 0.3876, 0.9922], ["O", "2i", 0.2132, 0.2359, 0.2332], ["O", "2i", 0.3041, 0.7292, 0.8705], ["O", "2i", 0.3408, 0.6049, 0.1304], ["O", "2i", 0.3453, 0.8942, 0.6347], ["O", "2i", 0.3839, 0.6389, 0.3634], ["O", "2i", 0.4533, 0.0858, 0.8115]], "relaxed_in": "r²SCAN+U (U = 1.7 eV on Mn and 1 eV on V)", "starting_structure": "a measured one from the Crystallography Open Database"}, "ground_state": {"method": "r²SCAN+U", "program": "dft", "energy_above_hull_meV_per_atom": 0, "magnetic_order": "ferromagnetic", "kind_of_order_is_decided_in_this_method": false}, "notes_on_the_results": {"notes": ["They are fitted to E = −Σ J e·e over pairs of unit vectors, so a positive J favours parallel spins. There are 8 couplings, out to 8.7 Å, which take in those of longer bonds. Of the couplings, 3 are too small to tell from none, and taken as none. The fit has no separate term for 2 bonds within that reach. The fit misses the energies by 0.03 meV per spin, where those energies span 40 meV per spin.", "All of one atom's couplings add up to: Mn1 +60.0, Mn2 +19.5 meV.", "In the model this order is stable against every small turn, so no spiral, canting or other order lies lower.", "In a classical Monte Carlo (UppASD) it orders at 6.1 K, against 145 K in mean field. Its couplings of over a twentieth of the strongest join the spins only into chains. The Monte Carlo's figure then rests on what little holds the order together, and on the shape of the sample that was simulated, so it isn't given as a value. Whether and where the real crystal orders would also depend on quantum fluctuations and on the anisotropy, which is left out.", "The magnons are from linear spin-wave theory without anisotropy, and some spins twist almost freely, at least in one direction, so no stiffness is given for the long waves.", "The remaining notes are on the crystal's structure and ground state.", "The magnetic order is undecided, since the lowest states are too close to rank with confidence."]}, "run_times": {"this_property": ["r²SCAN+U single point, 16 runs (spin-polarised): from 16 s (26 atoms, 24 k-points) to 54 s (52 atoms, 16 k-points) on 16 vCPUs (AMD EPYC), summing to 8.1 min.", "UppASD, classical Heisenberg Monte Carlo temperature scan with the model's ground state and spin waves (3 spins and 8 couplings per cell, supercells of some thousands of spins): 25 s on 16 vCPUs (AMD EPYC).", "Together these used 2.3 vCPU-hours."]}}